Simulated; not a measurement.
{"formula": "Ir2Zn", "space_group": "C2/m", "property": "orbital make-up of the electronic states", "method": {"name": "r²SCAN, with Löwdin's projections of the states", "program": "our DFT code", "known_error": "In our tests on 61 crystals, our DFT code and VASP agreed within 0.05 eV on a centre and 1 point on a share nine times in ten, but another choice of orbitals often changes a share by 10 to 60% of itself, and typically moves a centre by 0.1 eV, or by 0.3 for an early metal's d and 0.7 for a metal's p."}, "notes": ["Our DFT code projects the states on free atoms' orbitals, made orthogonal by Löwdin's method, and our own script averages over energy, so counts and shares are approximate.", "A shell's centre is the mean energy of the middle 80% of its filled states, over all its element's atoms, and its marks are the means around their 10% and 90% points. Its count includes its share of the bonds, so a formally empty shell has one too.", "In our tests against measurement (in arXiv:1505.05245 and arXiv:2007.11150), r²SCAN put the d states of Zn and Cd 1.6 to 3.2 eV too high.", "Energies are from the Fermi level, and states are counted down to −12 eV, or −17 for Zn 3d. A shell may have gaps between its marks, so its centre is a mean and needn't be a level. Weight in a distant band can pull a mark far out, and the centre too.", "Densities of states are of both spins, and are converged to about 5%, except beside narrow peaks and in dips. Those at the Fermi level are averaged over about 0.1 eV, so beside a steep edge they take in its tail.", "The rest of the states lies in shells that aren't named, such as most elements' outer s, or in no orbital, as between the atoms. Most metals' empty p shells aren't projected on, so their neighbours' counts and shares take in part of that weight.", "These states are calculated without spin–orbit coupling, which would split Ir 5d."], "caution": "The crystal's structure or ground state is in some doubt; see the notes after the results.", "structure": {"cell": {"a": 9.832, "b": 2.734, "c": 6.535, "beta": 106.36}, "sites": [["Ir", "4i", 0.1376, 0, 0.0147], ["Ir", "4i", 0.2052, 0, 0.6431], ["Zn", "4i", 0.476, 0, 0.6876]], "relaxed_in": "r²SCAN", "starting_structure": "a calculated one from the Alexandria database"}, "values": {"filled_shells": {"Ir 5d": {"electrons_per_atom": 8.1, "centre_eV": -3.54, "lower_mark_eV": -6.6, "upper_mark_eV": -0.9}, "Zn 3d": {"electrons_per_atom": 10.0, "centre_eV": -7.46, "lower_mark_eV": -8.0, "upper_mark_eV": -6.3}}, "states_at_the_fermi_level_per_eV_per_atom": 0.76, "mean_states_per_eV_per_atom_in_ranges_from_the_fermi_level": {"−1.5 to 0 eV": 0.73, "−0.3 to 0 eV": 0.78, "0 to 0.3 eV": 0.64, "0 to 1.5 eV": 0.63}, "shares_at_the_fermi_level_percent": {"Ir 5d": 90, "Zn 3d": 1, "the rest": 9}, "states_at_the_fermi_level_per_eV_per_atom_of_its_element": {"Ir 5d": 1.03, "Zn 3d": 0.02}}, "ground_state": {"method": "r²SCAN", "program": "our DFT code", "energy_above_hull_meV_per_atom": 61, "magnetic_order": "none"}, "notes_on_the_results": {"notes": ["Within 1.5 eV of the Fermi level the density of states, per eV and atom and averaged over about 0.1 eV, is highest (1.02) at the lower end of that range. Within 1.5 eV of the Fermi level it is lowest (0.41) at the upper end of that range.", "The remaining notes are on the crystal's structure and ground state.", "Another structure of this formula, one from Alexandria in space group Cm, lies 23 meV per atom below the crystal."]}, "run_times": {"this_property": ["Our DFT code, r²SCAN single point with density of states (6 atoms, 1,014 k-points, 6,875-point k-mesh for the density of states): 40 s on 16 vCPUs (AMD EPYC)."]}}